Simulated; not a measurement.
{"material": "amorphous Si₄₉Y₃₀Al₂₁ oxynitride with 32% N", "nominal_atomic_percent": {"Al": 8.39, "N": 19.22, "O": 40.85, "Si": 19.57, "Y": 11.98}, "how_its_cells_were_made": "The learned potential PET-MAD-S 1.6 cooled 6 melts of about 100 atoms (starting temperature 3600 to 4500 K) at 80 to 98 K/ps, with its pressure corrected to DFT's, to 45% of their starting temperature, and then to 300 K in a few ps. VASP, in r²SCAN+rVV10 without spin, then relaxed each glass's atoms and volume at 0 K. Springs kept the hot anions from pairing. So fast a quench leaves more disorder than a real glass has, and the composition may really crystallise or unmix.", "cell": "Number 4 of 6. One cell's values scatter about the glass's.", "atoms_in_the_cell": {"Al": 8, "N": 20, "O": 40, "Si": 20, "Y": 12}, "structure": {"method": "A learned potential's quench, last relaxed in r²SCAN+rVV10 by our DFT code.", "cubic_cell_side_angstrom": 10.746, "positions_angstrom": {"Al": [[6.3, 8.22, 1.25], [6.73, 1.86, 7.99], [4.28, 0.64, 6.13], [5.69, 4.99, 1.97], [4.91, 3.87, 9.87], [7.14, 4.81, 7.56], [6.47, 5.97, 10.02], [1.02, 5.1, 1.02]], "N": [[8.72, 0.06, 5.08], [7.3, 8.62, 6.26], [8.31, 3.39, 0.99], [4.98, 3.36, 0.9], [10.2, 9.16, 6.99], [9.95, 10.51, 10.72], [0.72, 4.07, 8.55], [10.73, 4.71, 2.51], [4.53, 0.46, 1.14], [6.54, 1.72, 10.01], [4.37, 7.59, 7.77], [6.6, 4.16, 3.29], [3.91, 5.27, 2.54], [8.96, 2.49, 9.02], [1.32, 1.5, 9.83], [2.09, 8.57, 6.23], [2.41, 4.11, 0.27], [6.76, 4.25, 9.48], [0.62, 7.12, 8.34], [5.21, 4.86, 7.19]], "O": [[6.61, 1.61, 2.14], [3.26, 3.48, 5.96], [5.56, 8.98, 10.5], [10.55, 0.93, 6.68], [5.14, 8.62, 2.43], [5.14, 1.94, 7.07], [3.78, 3.15, 8.74], [10.69, 3.85, 0.16], [9.99, 3.46, 6.63], [1.41, 9.74, 8.71], [3.58, 0.97, 4.58], [1.44, 10.52, 1.32], [8.95, 2.75, 3.17], [4.7, 5.7, 9.74], [3.17, 8.71, 0.55], [6.42, 6.4, 0.99], [6.11, 0.32, 5.17], [2.71, 2.9, 2.69], [4.03, 7.23, 5.03], [3.74, 10.55, 9.44], [2.83, 9.45, 3.65], [2.78, 5.5, 8.11], [0.54, 10.05, 4.57], [1.23, 7.48, 3.8], [8.42, 9.02, 9.39], [0.06, 1.89, 1.64], [9.84, 7.91, 0.72], [7.46, 5.99, 6.16], [7.3, 0.23, 7.5], [6.63, 7.02, 3.94], [2.69, 0.92, 7.34], [0.8, 2.53, 4.57], [9.17, 7.36, 4.64], [8.91, 5.16, 8.22], [4.5, 9.69, 6.5], [1.1, 5.27, 6.15], [7.36, 3.13, 6.86], [1.41, 6.76, 1.21], [7.74, 9.16, 1.33], [6.97, 6.96, 8.73]], "Si": [[4.3, 3.39, 7.19], [1.67, 8.83, 4.6], [0.95, 8.58, 7.49], [7.77, 3.0, 10.15], [7.35, 10.28, 5.87], [9.75, 3.77, 8.19], [1.3, 3.3, 10.01], [5.64, 1.67, 0.76], [0.44, 0.73, 0.52], [2.35, 0.39, 8.83], [8.91, 9.18, 0.23], [7.63, 7.34, 5.15], [4.28, 6.0, 8.15], [9.92, 3.34, 1.74], [3.44, 3.84, 1.61], [4.22, 9.88, 0.14], [7.47, 3.01, 2.47], [3.79, 8.2, 6.33], [1.24, 5.6, 7.73], [10.16, 10.33, 5.77]], "Y": [[1.11, 8.47, 10.66], [5.03, 10.59, 3.3], [8.94, 7.36, 7.75], [1.71, 4.45, 4.18], [10.1, 6.94, 2.78], [6.04, 8.95, 8.29], [5.45, 5.46, 4.85], [1.81, 0.99, 3.29], [9.44, 0.21, 8.59], [8.85, 2.35, 5.31], [1.29, 2.58, 6.66], [3.25, 7.51, 2.51]]}}, "density": {"method": "The volume that VASP's r²SCAN+rVV10 gave after the learned potential's quench.", "known_error": "It was 4% from the measured density (root mean square) in 45 oxide glasses and dense films.", "g_per_cm3": 3.7}, "thermal_conductivity": {"method": "Calculated by the harmonic theory of Allen and Feldman, in r²SCAN+rVV10 without spin, by our plane-wave PAW DFT code. That relaxed the cell's atoms again at its volume, to 0.003 eV/Å, and found its force constants by perturbation theory, at 500 eV and Γ. They were interpolated to 4×4×4 wavevectors, with the long-ranged forces of the Born charges. A mode's diffusivity sums its couplings to the others by the heat flux, and we gave that sum's delta function a Gaussian's standard deviation of 1.4 meV, which is four spacings of the lower half of the modes. The modes have Bose–Einstein statistics, and the structure is frozen at every temperature. Anharmonicity, the long free paths of sound waves, any electrons' heat and a film's interfaces are left out.", "known_error": "It usually reads low, and it failed its check on films. For about 55 bulk oxide glasses at room temperature, it gave a median 0.8 of the measured value, and 0.65 to 1.1 for eight in ten. About a quarter of those were measured as diffusivities, which we multiplied by our own heat capacities. For 19 oxide and nitride films the median was 0.8 too, but that range was 0.5 to 1.6, and it predicted the changes between one laboratory's films no better than assuming none. In–Zn and In–Ga–Zn oxides read 0.45 to 0.75, and no oxide of Hf or Zr could be checked. Other temperatures are nearly unchecked, and the cold values can be much lower still, as Si₃N₄'s was at 100 K.", "at_300_k_w_per_m_k": 0.872, "along_x_y_and_z_at_300_k_w_per_m_k": [0.914, 0.963, 0.738], "by_temperature_w_per_m_k": {"100 K": 0.387, "150 K": 0.568, "200 K": 0.701, "250 K": 0.799, "300 K": 0.872, "400 K": 0.969, "500 K": 1.03, "600 K": 1.06}}, "dielectric_response": {"method": "Perturbation theory in r²SCAN+rVV10 by our DFT code, on a shifted 2×2×2 mesh, with the ions' part from the harmonic modes at Γ. One soft mode can dominate that part in a cell.", "known_error": "These weren't themselves checked against measurements. In 356 oxide cells both constants were a median 2% above those of a method in VASP, whose static constant erred by about 25% against measured oxides. That one was 1.6 to 1.8 times too high for five of nine films with much La or Zr, and only 0.4 to 0.6 of the four highest measured constants, those of Nb₂O₅, SrTa₂O₆, LaLuO₃ and a bismuth borate.", "electronic_dielectric_constant": 3.49, "static_dielectric_constant": 10.8, "mean_born_charges_e": {"Al": 2.78, "N": -2.38, "O": -2.06, "Si": 3.2, "Y": 3.64}}, "run_times": ["r²SCAN+rVV10 relaxation, perturbation theory with a field and Allen–Feldman sums in our DFT code (100 atoms): 418 s on 16 vCPUs (AMD EPYC)."]}